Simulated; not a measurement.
{"formula": "NiGa2O4", "space_group": "Imma", "property": "Bader charges", "method": {"name": "r²SCAN+U (U = 2.4 eV on Ni), with Bader's analysis of the density", "program": "our DFT code", "known_error": "In our tests on over 100 crystals, our DFT code's and VASP's mean charges of an element differed by 0.01 e in the median, and by about 0.3 e at most, in perchlorates, where our DFT code's match a calculation with all the electrons."}, "notes": ["Sites are numbered by element in the order of the structure's list, and are given only where an element's atoms differ by 0.05 e or more.", "A Bader charge is not an oxidation state: in a salt it's usually smaller, and in an alloy it also counts how the atoms share the space.", "Our own script averages the atoms' charges, and gives any maximum of the density on a bond between two like atoms of a non-metal or metalloid to those atoms.", "The remaining notes are on the crystal's structure and ground state.", "In our tests on oxides of divalent Mn or Ni, the gap in r²SCAN with a U was mostly too narrow, by up to 1.8 eV.", "r²SCAN+U can choose the wrong magnetic order, or give one to a crystal that really has none."], "caution": "The crystal's structure or ground state is in some doubt; see the notes after the results.", "structure": {"cell": {"a": 5.79, "b": 5.909, "c": 8.256}, "sites": [["Ni", "4c", 0.25, 0.25, 0.25], ["Ga", "4a", 0, 0, 0], ["Ga", "4e", 0, 0.25, 0.6328], ["O", "8h", 0, 0.0066, 0.2369], ["O", "8i", 0.2352, 0.25, 0.0005]], "relaxed_in": "r²SCAN+U (U = 2.4 eV on Ni)", "starting_structure": "a calculated one from the Materials Project"}, "values": {"mean_charges_e": {"Ni": 1.32, "Ga": 1.97, "O": -1.32}, "charges_of_unlike_sites_e": {"Ga1": 2.01, "Ga2": 1.93}, "mean_basin_volumes_Å3": {"Ni": 8.3, "Ga": 7.8, "O": 11.7}}, "ground_state": {"method": "r²SCAN+U", "program": "our DFT code", "energy_above_hull_meV_per_atom": 6, "magnetic_order": "antiferromagnetic"}, "notes_on_the_results": {"notes": ["The remaining notes are on the crystal's structure and ground state.", "The crystal lies 6 meV per atom above another structure of this formula, one from OQMD in space group P4_122."]}, "run_times": {"this_property": ["Our DFT code, r²SCAN+U single point with Bader charges (28 atoms, 150 k-points, spin-polarised): 46 s on 16 vCPUs (AMD EPYC)."]}}